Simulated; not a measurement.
{"formula": "Nb2Fe3Zn", "space_group": "P6_3/mmc", "property": "optical response and colour of a metal", "method": {"name": "r²SCAN", "program": "dft", "known_error": "In our tests on 21 metals, its reflectance near 633 nm missed the measured one by 4 percentage points in the median, but by 19 to 28 in copper, TiN and AuAl₂, and in an earlier test by 38 in VN."}, "notes": ["The spectrum is that of independent particles, without local fields or spin–orbit coupling. The free electrons' damping isn't calculated, but taken as 0.1 eV. The transitions between bands are smeared by 0.1 eV, and their lifetimes, which would smooth peaks and dips, are left out.", "A reflectance is a flat surface's at normal incidence, and the colour is that of its mirror reflection in daylight. They and ε are means over polarisations. The film is free-standing and has that mean ε, and the sunlight is AM1.5G. The sphere is far smaller than the wavelength, and a value for a range is a mean over photon energy.", "These are the figures of the magnetic order that is given, and can change much with that order. The plasma energy and colour can be far off if the moments are false.", "The lowest plasmon is taken as the first energy at which ε₁ rises through zero with an ε₂ under 2, or under 5 if that zero is sharp. The strongest peak of energy loss can lie far higher. Over 8 eV ε₁ often grazes zero, so the plasmon can be many eV wide, and another zero could have counted. Its energy hasn't been tested against measurement.", "The remaining notes are on the crystal's structure and ground state.", "r²SCAN puts the magnetic metals Cr, Fe and Co too low in energy beside many of their compounds, so one that has been made can seem unstable, most of all where that element is among its competing phases.", "r²SCAN can give a metal moments that are too large, or that the real one lacks, and can choose the wrong order."], "values": {"unscreened_plasma_energy_of_free_electrons_eV": 2.72, "least_unscreened_plasma_energy_over_polarisations_eV": 2.33, "polarisation_of_plasmon_and_onset": "across c", "lowest_plasmon_eV": 19.33, "interband_onset_eV": null, "reflectance_percent": {"450 nm": 58, "550 nm": 57, "633 nm": 61, "650 nm": 61}, "permittivity_at_633_nm": {"ε1": -3.1, "ε2": 28}, "interband_ε2": {"0.5 eV": 115, "0.75 eV": 66, "1 eV": 48, "1.25 eV": 44, "1.5 eV": 37, "2 eV": 27, "3 eV": 18, "5 eV": 8.3}, "plasmonic_quality_−ε1/ε2_at_633_nm": 0.11, "colour_CIELAB": {"L*": 81, "a*": 1, "b*": 0, "C*": 1}, "sunlight_absorbed_by_an_opaque_piece_percent": 37, "daylight_through_a_10_nm_film_percent": 17, "width_of_hyperbolic_range_eV": 0.0, "absorption_of_a_small_sphere_in_water_um2_per_um3": {"400 to 700 nm": 12, "700 to 1350 nm": 3.7}, "mean_interband_ε2_from_800_to_2500_nm": 56}, "structure": {"cell": {"a": 4.857, "c": 8.087}, "sites": [["Nb", "4f", "1/3", "2/3", 0.0619], ["Fe", "6h", 0.8293, 0.6586, 0.25], ["Zn", "2a", 0, 0, 0]], "relaxed_in": "r²SCAN", "starting_structure": "a calculated one from the Alexandria database"}, "ground_state": {"method": "r²SCAN", "program": "dft", "energy_above_hull_meV_per_atom": 22, "magnetic_order": "antiferromagnetic"}, "notes_on_the_results": {"notes": ["The free electrons' plasma energy is 2.72 eV (2.9 across c and 2.3 along c). The plasmon is given for light polarised across c, where the crystal conducts best. That polarisation's ε₁ first rises through zero at 8.57 eV, but with an ε₂ of 3.0 that is too damped to count as a plasmon. With such a loss a zero counts only if its width is under a fifth of its energy, and this one's width is 2.98 eV. The lowest zero that is sharp, or has little loss, is the plasmon at 19.33 eV.", "For light polarised across c, the ε₂ of the transitions between bands is already over 1 at 0.3 eV, the lowest energy that is looked at, so no onset is given. A clear window, in which it stays under 1 just above the plasmon, is looked for only where the plasmon lies under 5 eV.", "The absorption of a small sphere of it in water has no strong, clear peak between 0.5 and 5 eV, but rises to 61 μm² per μm³ by 5 eV. The sphere's plasmon needs ε₁ near −3.5 and a small ε₂.", "From 0.42 eV to 0.87 eV, ε₁ is negative for one polarisation and positive for another, and that is the widest of several such stretches. But to count as hyperbolic it has to be larger in size than ε₂ in both, and no such range is 0.05 eV wide. Within that stretch it comes nearest at 0.76 eV, where ε is −23 + 65i across c and 14 + 68i along c."]}, "run_times": {"this_property": ["r²SCAN single point with independent-particle optics (12 atoms, 600 k-points, 190 bands, k·p interpolation between the k-points, spin-polarised): 1.7 min on 16 vCPUs (AMD EPYC)."]}}